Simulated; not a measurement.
{"material": "Ni₃Al with Au on 6 of 15 Ni sites", "family": "alloyed compounds of solder joints and wire bonds", "design": {"compound": "Ni3Al", "pad_additive": "Au", "pad_percent": 40, "solder_additive": "none", "solder_percent": 40}, "formula": "Ni9Au6Al5", "started_from": "a structure of the plain compound from a list of calculated crystals, which a learned potential may have relaxed", "space_group_of_that_start": "Pm-3m", "method": "r²SCAN, at 0 K, with the cell and atoms relaxed and without spin–orbit coupling", "check_against_measurements": {"summary": "For plain compounds the change of volume passed its check against diffraction, where differences between two missed by 1.6 percentage points (root mean square, 106 crystals), or 2.1 for those of Fe and Co (19). So did an additive's effect on it in alloys without Fe or Co, missing by 0.8 in 10 series. The heat was compared with calorimetry on 52 crystals, and on 11 additions, whose effects it missed by 3.7 kJ for each mole of atoms, against a bar of 2.5, and the energy above rivals is unchecked.", "properties": {"change of volume": {"bar": "missed, with an error in an additive's effect of 1.01 percentage points in alloys with Fe or Co, the only ones that missed, against a bar of 1 and 1.7 for predicting no change", "least_change_taken_as_resolved": "2.2 percentage points"}, "heat of reaction": {"bar": "missed, with an error in a change of 11 kJ for each mole of atoms, against a bar of 8 and 27 for predicting no change", "least_change_taken_as_resolved": "11.1 kJ/mol of atoms"}}}, "warnings": "The compound is in the lowest of the ordered structures that were tried, which isn't always the one that is known, and it may form only when hot or under pressure. Most measured compounds of Cu, Ni, Fe and Co give out more heat than is calculated, so a positive heat needn't mean that one doesn't form. The rivals are the elements and a list of binary compounds, calculated in the same way, with no solid solutions or ternary compounds. Phonons aren't tested.", "volume_change_on_forming_from_the_solid_elements_percent": -6.04, "heat_of_formation_kJ_per_mole_of_atoms": -32.14, "energy_above_its_rivals_kJ_per_mole_of_atoms": 4.33, "rivals_lowest_mixture_by_shares_of_the_atoms": {"Au": 0.3, "Ni3Al": 0.1, "Ni5Al3": 0.6}, "largest_move_of_an_atom_on_relaxing_angstrom": 0.12, "largest_strain_of_the_cells_shape_percent": 2.2, "passes_the_test_of_stability": true, "test_of_stability": "On relaxing, no atom moves by over 0.6 Å and the cell's shape strains by at most 12%. The crystal also lies at most 5 kJ for each mole of atoms above its rivals, or, if the compound without additives already lies above its own rivals, at most 5 kJ more than that.", "volume_cubic_angstrom_per_atom": 13.128, "density_g_per_cm3": 11.668, "structure_before_relaxing": {"cell_angstrom": [[5.3061, 0.0, 0.0], [0.0, 6.4986, 0.0], [-2.653, -2.1662, 7.6586]], "symbols": ["Al", "Au", "Ni", "Au", "Al", "Ni", "Ni", "Au", "Al", "Ni", "Ni", "Au", "Al", "Ni", "Ni", "Au", "Al", "Ni", "Ni", "Au"], "fractional_positions": [[0.9, 0.6, 0.8], [0.0, 0.5, 0.5], [0.1, 0.9, 0.7], [0.4, 0.6, 0.8], [0.7, 0.8, 0.4], [0.8, 0.7, 0.1], [0.9, 0.1, 0.3], [0.2, 0.8, 0.4], [0.5, 0.0, 0.0], [0.6, 0.9, 0.7], [0.7, 0.3, 0.9], [0.0, 0.0, 0.0], [0.3, 0.2, 0.6], [0.4, 0.1, 0.3], [0.5, 0.5, 0.5], [0.8, 0.2, 0.6], [0.1, 0.4, 0.2], [0.2, 0.3, 0.9], [0.3, 0.7, 0.1], [0.6, 0.4, 0.2]]}, "structure_after_relaxing": {"cell_angstrom": [[5.357, 0.017, 0.0123], [0.0208, 6.4826, 0.1033], [-2.6676, -2.0476, 7.522]], "symbols": ["Al", "Au", "Ni", "Au", "Al", "Ni", "Ni", "Au", "Al", "Ni", "Ni", "Au", "Al", "Ni", "Ni", "Au", "Al", "Ni", "Ni", "Au"], "fractional_positions": [[0.90481, 0.5972, 0.81411], [-0.0, 0.5, 0.5], [0.11055, 0.90326, 0.70552], [0.41463, 0.60186, 0.80978], [0.69042, 0.8089, 0.39014], [0.80326, 0.70276, 0.10539], [0.88945, 0.09674, 0.29448], [0.20778, 0.81164, 0.39912], [0.5, -0.0, 0.0], [0.60593, 0.89237, 0.70145], [0.70138, 0.29627, 0.90044], [-0.0, 0.0, 0.0], [0.30958, 0.1911, 0.60986], [0.39407, 0.10763, 0.29855], [0.5, 0.5, 0.5], [0.79222, 0.18836, 0.60088], [0.09519, 0.4028, 0.18589], [0.19674, 0.29724, 0.89461], [0.29862, 0.70373, 0.09956], [0.58537, 0.39814, 0.19022]]}, "additives_sites": "One ordered arrangement, the lowest that the learned potential PET-MAD found on relaxing candidates. It also gave the starting volume.", "unused_percentage": "Where the design's additive is \"none\", nothing is added, and the percentage beside it has no effect.", "run_times": ["search of arrangements with the learned potential PET-MAD (20 atoms): 83 s on 16 vCPUs (AMD EPYC).", "r²SCAN relaxation of the cell, 2 runs (20 atoms): 117 to 651 s each on 16 vCPUs (AMD EPYC, Intel Xeon).", "r²SCAN bands in the DFT code (20 atoms): 117 s on 16 vCPUs (Intel Xeon)."]}